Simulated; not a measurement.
{"formula": "La4O4Se2S", "space_group": "Amm2", "property": "spin–orbit splittings at the band edges", "method": {"name": "r²SCAN with spin–orbit coupling", "program": "dft", "known_error": "In our tests on 11 semiconductors with no atom heavier than tellurium, r²SCAN's split-off energies were typically 5% under the measured ones (in Carrier and Wei, arXiv:cond-mat/0403409), while its gaps are usually too narrow, and its spin splittings have had only one test against measurement (Sakano et al., arXiv:1205.3005)."}, "notes": ["The bands, and so the gap, were made self-consistent with spin–orbit coupling, with no atom moved.", "Coordinates of k are in the reciprocal axes of the conventional cell.", "The remaining notes are on the crystal's structure and ground state.", "The gap in r²SCAN is typically 20 to 30% too narrow, by our tests."], "structure": {"cell": {"a": 8.497, "b": 4.082, "c": 13.141}, "sites": [["La", "2a", 0, 0, 0], ["La", "2b", 0.5, 0, 0.0249], ["La", "4c", 0.2326, 0, 0.6913], ["O", "2a", 0, 0, 0.5889], ["O", "2b", 0.5, 0, 0.6232], ["O", "4c", 0.2415, 0, 0.0948], ["Se", "4c", 0.3543, 0, 0.3633], ["S", "2a", 0, 0, 0.3149]], "relaxed_in": "r²SCAN", "starting_structure": "a calculated one, made by putting other elements into a structure from the Materials Project or the Crystallography Open Database and relaxing it with the learned potential PET-OMat"}, "values": {"r²SCAN_gap_without_the_coupling_eV": 1.96, "r²SCAN_gap_with_the_coupling_eV": 1.92, "valence_top_at": "near k = (0.46, 0, 0)", "conduction_bottom_at": "zone-boundary point k = (0.5, 0, 0)", "valence_spin_splitting_meV": 13, "valence_spin_splitting_coefficient_α_eV_Å": 0.24, "conduction_spin_splitting_meV": 0, "conduction_spin_splitting_coefficient_α_eV_Å": "under 0.05"}, "ground_state": {"method": "r²SCAN", "program": "dft", "energy_above_hull_meV_per_atom": 2, "magnetic_order": "none"}, "notes_on_the_results": {"notes": ["Without the coupling, neither edge is a threefold level that lies clear of the other bands, so no split-off energy is given.", "Spins at the valence edge: the band's two branches lie 13 meV apart. The edge lies 0.031 Å⁻¹ from the zone-boundary point k = (0.5, 0, 0), where time reversal makes them meet, and 3.8 meV higher than the band there. Near that point they part by 2αk, with a linear coefficient α of 0.24 eV Å along [1 0 0] and next to nothing across it. The spins keep mostly to one axis, along [0 1 0]. Their component along it makes up 97% of their squared length, with each direction of k weighted by its splitting squared. Rashba's pattern makes up 33% of the spins' squared length, with the same weights.", "Spins at the conduction edge: the band's two branches lie within 1 meV of each other. Near the zone-boundary point k = (0.5, 0, 0) they have no splitting that is linear in k, or one with a coefficient under 0.05 eV Å. The fit gives about 0.013, which is too small to be resolved here."]}, "run_times": {"this_property": ["r²SCAN+SOC single point with band energies (11 atoms, 48 k-points, with a search for the band edges over many further k-points): 59 s on 16 vCPUs (AMD EPYC)."]}}